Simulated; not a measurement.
{"formula": "Ba2PrNbO6", "space_group": "R-3", "property": "band gap", "method": {"name": "HSE06, without phonons or spin–orbit coupling", "program": "our DFT code"}, "notes": ["Real 4f levels can lie within the gap, and absorb light below it.", "Coordinates of k are in the reciprocal axes of the conventional cell.", "The remaining notes are on the crystal's structure and ground state.", "Pr is calculated as trivalent, with its 4f electrons held in the core, so their moment and levels are left out. Its PAW file is pslibrary's, regenerated with an added f projector that was set by agreement with VASP.", "Pr's filled 4f level can really lie above the anions' bands, and narrow the gap greatly. Pr₂O₃'s measured optical gap is 3.9 eV (quoted by Boust et al., arXiv:2110.00400), while in our test HSE06 gave 5.3 with Pr's 4f shell frozen."], "values": {"band_gap_eV": 4.63, "gap_type": "direct", "valence_top_at": "zone-boundary point k = (0, 0.5, 1)", "conduction_bottom_at": "zone-boundary point k = (0, 0.5, 1)", "least_direct_gap_eV": 4.63}, "structure": {"cell": {"a": 6.133, "c": 14.796}, "sites": [["Ba", "6c", 0, 0, 0.252], ["Pr", "3a", 0, 0, 0], ["Nb", "3b", 0, 0, 0.5], ["O", "18f", 0.0319, 0.458, 0.2444]], "relaxed_in": "r²SCAN", "starting_structure": "a calculated one from the Materials Project"}, "ground_state": {"method": "r²SCAN", "program": "our DFT code", "energy_above_hull_meV_per_atom": 0, "band_gap_eV": 3.63, "magnetic_order_without_4f_moments": "none"}, "notes_on_the_results": {"notes": ["The valence bands are as high at a point near k = (0.14, 0.38, 0.9), to within 0.01 eV."], "on_the_method": {"known_error": "In our tests on 35 oxides of early transition metals to which it gave over 4 eV, HSE06's gap was always wider than the measured one, mostly an edge of absorption, by 1.0 eV on average."}}, "run_times": {"this_property": ["Our DFT code, HSE06 single point with band energies (10 atoms, 3×3×3 k-mesh, bands at 4 k-points): 23 s on 16 vCPUs (AMD EPYC)."]}}